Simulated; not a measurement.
{"formula": "Ca2GeO4", "space_group": "P2_1/c", "property": "spin–orbit splittings at the band edges", "method": {"name": "r²SCAN with spin–orbit coupling", "program": "dft", "known_error": "In our tests on 11 semiconductors with no atom heavier than tellurium, r²SCAN's split-off energies were typically 5% under the measured ones (in Carrier and Wei, arXiv:cond-mat/0403409), while its gaps are usually too narrow, and its spin splittings have had only one test against measurement (Sakano et al., arXiv:1205.3005)."}, "notes": ["The bands, and so the gap, were made self-consistent with spin–orbit coupling, with no atom moved.", "The crystal has an inversion, which with time reversal keeps every level twofold, so no band's spins are split.", "The remaining notes are on the crystal's structure and ground state.", "The gap in r²SCAN is typically 20 to 30% too narrow, by our tests."], "structure": {"cell": {"a": 5.653, "b": 6.886, "c": 10.444, "beta": 116.07}, "sites": [["Ca", "4e", 0.0066, -0.0008, 0.2952], ["Ca", "4e", 0.2828, 0.6519, 0.5641], ["Ge", "4e", 0.3587, 0.2162, 0.5821], ["O", "4e", 0.1399, 0.1613, 0.1352], ["O", "4e", 0.2662, 0.5247, 0.0485], ["O", "4e", 0.2921, 0.1564, 0.9224], ["O", "4e", 0.3093, 0.7407, 0.7946]], "relaxed_in": "r²SCAN", "starting_structure": "a guess, made by putting other elements into another crystal's structure, and relaxing or resizing it with learned potentials"}, "values": {"r²SCAN_gap_without_the_coupling_eV": 4.48, "r²SCAN_gap_with_the_coupling_eV": 4.48, "valence_top_at": "Γ", "conduction_bottom_at": "Γ", "valence_spin_splitting_meV": 0, "valence_spin_splitting_coefficient_α_eV_Å": 0, "conduction_spin_splitting_meV": 0, "conduction_spin_splitting_coefficient_α_eV_Å": 0}, "ground_state": {"method": "r²SCAN", "program": "dft", "energy_above_hull_meV_per_atom": 42, "magnetic_order": "none"}, "notes_on_the_results": {"notes": ["Without the coupling, neither edge is a threefold level that lies clear of the other bands, so no split-off energy is given.", "The remaining notes are on the crystal's structure and ground state.", "The crystal lies 42 meV per atom above another structure of this formula, a measured one (COD 2104154) in space group Pnma."]}, "run_times": {"this_property": ["r²SCAN+SOC single point with band energies (28 atoms, 30 k-points, with a search for the band edges over many further k-points): 25 s on 16 vCPUs (AMD EPYC)."]}}